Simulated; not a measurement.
{"material": "amorphous Sr₀.₆Ta₀.₄O₁.₆ on monolayer MoS₂", "family": "amorphous insulators on monolayer channels", "design": {"channel": "MoS2", "host": "Sr", "guest": "Ta", "share": 0.4, "nitrogen": 0}, "what": "one periodic stack of amorphous Sr₀.₆Ta₀.₄O₁.₆ and monolayer MoS₂, with two interfaces", "formula": "Mo12Sr24Ta16H8O68S24", "method": "A stack is periodic, with one perfect trigonal prismatic sheet of 12 formula units between the two faces of a film of the insulator. The film was melted and quenched alone by the learned potential PET-MAD, with every mass set to 25 u, and four hydrogens on each face, which extra anions balance (two H₂O in an oxide). Restraints kept it within 21 Å, the anions apart, and each hydrogen on an anion near its face. That potential, with D3's dispersion, laid the sheet on the film and set the stack's height. Then r²SCAN+rVV10 relaxed its atoms for up to about eight steps at Γ, and r²SCAN at one other k-point lined up the sheet and the film's middle by the potentials at their atoms. The insulator's edges are medians over 6 cells of the glass alone, which PET-MAD quenched and r²SCAN relaxed. They are from PBE0 with 1/ε∞ of exact exchange, in one snapshot of PET-MAD's zero-point and 300 K vibrations. The sheet is cut from the 2H crystal, as r²SCAN+rVV10 relaxes that. Its edges are the free sheet's in HSE06, each moved as spin–orbit coupling moves r²SCAN's. The code is our DFT code, but for the crystal, the spin–orbit shifts and the glass's ε∞, which are VASP's.", "check_against_measurements": {"summary": "This method failed its check, against 20 barriers for holes by photoemission on MoS₂ and WS₂ of one or more layers. A change of insulator was 1.31 eV off (root mean square), where 0.5 was allowed and predicting no change gives 1.28. The values were 1.0 eV off, and the worst, one each of TiO₂ and ZnO, 2.5 eV. Three changes of channel on silica were 0.95 eV off, against 0.57. Six conduction edges by internal photoemission were from 0.4 eV too low to 1.4 eV too high. These figures are from before hydrogen was tethered to the anions in the melt. The channel's gap, which the barrier for electrons subtracts, is unchecked, as are the density, the permittivity and the bonds.", "properties": {}}, "caveats": ["The barriers rest on the dipoles of the film's faces, which the potential and the assumed amount of hydrogen set, and the standard errors leave that out. The potential feels no long-range field, and nothing keeps a film unpolarised. So a stack's barriers are for the film's middle, between faces whose own can differ by 2 eV. An insulator that is grown on a sheet may meet it quite differently, and its screening of the sheet's gap isn't included.", "A stack has a gap if r²SCAN gives it over 0.3 eV at its one k-point. The others are averaged in, and the mean is unsound if they are the majority.", "By our own rule, a cell is partly crystallised if its cations' strongest Bragg peak is over half a perfect crystal's. Glassy ones have 0.15 to 0.4 of it, and some lie between.", "The hybrid's gaps of these glasses can miss those of real films by about 2 eV either way. Silica's is 9.9 eV against a measured 8.9 (Afanas'ev and Stesmans, 2000).", "The quick quench leaves defects in some films, such as molecules of water, or silicon with under four anions."], "this_stack": {"electron_barrier_ev": 3.572, "hole_barrier_ev": 0.505, "r2scan_gap_at_one_k_point_ev": 0.449}, "mean_of_all_stacks": {"electron_barrier_ev": 3.399, "hole_barrier_ev": 0.674, "percent_with_a_gap": 100.0}, "partly_crystallised": false, "strongest_bragg_peak_of_the_cations": 0.253, "closest_pair_across_without_hydrogen": {"atoms": "S–O", "angstrom": 2.66}, "hydrogens_on_no_anion": 0, "oxygens_with_two_or_more_hydrogens": 0, "quench_ps": 15.9, "structure_from_learned_potential": {"lattice_angstrom": [[11.0, 0.0, 0.0], [-5.5, 9.526, 0.0], [0.0, 0.0, 25.305]], "sites_fractional": [["Mo", 0.1735, 0.6954, 0.0658], ["S", 0.8421, 0.3615, 0.0064], ["S", 0.8411, 0.3618, 0.1279], ["Mo", 0.3401, 0.0294, 0.0668], ["S", 0.0064, 0.6962, 0.0052], ["S", 0.0084, 0.6965, 0.1282], ["Mo", 0.1737, 0.1955, 0.0665], ["S", 0.8411, 0.862, 0.0053], ["S", 0.8414, 0.8628, 0.1282], ["Mo", 0.342, 0.5294, 0.0663], ["S", 0.0077, 0.1953, 0.0051], ["S", 0.008, 0.1958, 0.1281], ["Mo", 0.5095, 0.8627, 0.0659], ["S", 0.1744, 0.5286, 0.0046], ["S", 0.1743, 0.5295, 0.1273], ["Mo", 0.5079, 0.3625, 0.0668], ["S", 0.1726, 0.0281, 0.0054], ["S", 0.1732, 0.0299, 0.1281], ["Mo", 0.6752, 0.6973, 0.0672], ["S", 0.3419, 0.362, 0.0049], ["S", 0.3409, 0.3622, 0.1277], ["Mo", 0.841, 0.0285, 0.0666], ["S", 0.5092, 0.6963, 0.0049], ["S", 0.5088, 0.6978, 0.1275], ["Mo", 0.6735, 0.1936, 0.0667], ["S", 0.3413, 0.8631, 0.0049], ["S", 0.3427, 0.8627, 0.126], ["Mo", 0.8412, 0.53, 0.0669], ["S", 0.5068, 0.1946, 0.0058], ["S", 0.5079, 0.1959, 0.1282], ["Mo", 0.0066, 0.8623, 0.067], ["S", 0.6747, 0.532, 0.0063], ["S", 0.6743, 0.5295, 0.1284], ["Mo", 0.0088, 0.3613, 0.0667], ["S", 0.6747, 0.0289, 0.0047], ["S", 0.6739, 0.028, 0.1281], ["O", 0.2741, 0.6013, 0.456], ["Sr", 0.2568, 0.7269, 0.2356], ["O", 0.5812, 0.0336, 0.3704], ["O", 0.5487, 0.2135, 0.2997], ["O", 0.9366, 0.6092, 0.5513], ["Ta", 0.5171, 0.5777, 0.5773], ["Sr", 0.1904, 0.6208, 0.8393], ["O", 0.7459, 0.314, 0.4113], ["O", 0.6918, 0.8157, 0.3612], ["Ta", 0.0351, 0.071, 0.7074], ["Sr", 0.5947, 0.7351, 0.2759], ["O", 0.307, 0.9465, 0.7647], ["O", 0.3375, 0.1413, 0.8832], ["O", 0.048, 0.304, 0.5054], ["Ta", 0.3093, 0.9085, 0.5106], ["O", 0.1661, 0.8352, 0.4632], ["O", 0.9735, 0.7094, 0.6752], ["O", 0.5217, 0.8875, 0.6784], ["O", 0.7352, 0.0741, 0.4664], ["Ta", 0.1349, 0.8013, 0.717], ["O", 0.8502, 0.9351, 0.2562], ["O", 0.5808, 0.1091, 0.7639], ["Sr", 0.4441, 0.3458, 0.3465], ["O", 0.8447, 0.9973, 0.7519], ["O", 0.1274, 0.1666, 0.7843], ["O", 0.009, 0.2398, 0.6974], ["O", 0.6139, 0.4916, 0.5487], ["O", 0.0616, 0.3759, 0.3837], ["Sr", 0.499, 0.6586, 0.7137], ["O", 0.4235, 0.3778, 0.7699], ["Sr", 0.1391, 0.6921, 0.38], ["O", 0.4082, 0.7562, 0.7825], ["Ta", 0.8113, 0.3818, 0.8825], ["O", 0.2714, 0.4531, 0.7074], ["Sr", 0.5556, 0.7761, 0.4421], ["O", 0.3954, 0.6617, 0.6167], ["O", 0.6454, 0.9531, 0.8338], ["Sr", 0.1433, 0.3877, 0.2902], ["O", 0.9814, 0.0755, 0.4299], ["O", 0.467, 0.9473, 0.4712], ["O", 0.9846, 0.5326, 0.8942], ["O", 0.6902, 0.6448, 0.4361], ["Sr", 0.0476, 0.8542, 0.5865], ["O", 0.1025, 0.4234, 0.7805], ["O", 0.059, 0.9232, 0.7398], ["O", 0.6841, 0.5741, 0.3175], ["O", 0.7991, 0.1601, 0.5833], ["O", 0.245, 0.7761, 0.567], ["Sr", 0.4234, 0.156, 0.7033], ["Sr", 0.1008, 0.98, 0.2742], ["Ta", 0.7616, 0.8812, 0.8101], ["O", 0.4916, 0.8906, 0.274], ["Ta", 0.0843, 0.4532, 0.6938], ["O", 0.0853, 0.5827, 0.2942], ["Sr", 0.1121, 0.2454, 0.5983], ["Ta", 0.6326, 0.1562, 0.5761], ["O", 0.7465, 0.4013, 0.8174], ["O", 0.4515, 0.1738, 0.4242], ["Ta", 0.4635, 0.9399, 0.7985], ["O", 0.8263, 0.2143, 0.8724], ["O", 0.0674, 0.7022, 0.7817], ["O", 0.2117, 0.6718, 0.6904], ["O", 0.2132, 0.1697, 0.6783], ["Ta", 0.4593, 0.0204, 0.3104], ["Ta", 0.2424, 0.3568, 0.7736], ["O", 0.496, 0.966, 0.5826], ["O", 0.8985, 0.9038, 0.8552], ["O", 0.9341, 0.012, 0.5418], ["O", 0.3545, 0.5646, 0.2384], ["O", 0.6255, 0.2368, 0.5116], ["O", 0.629, 0.6313, 0.6407], ["Ta", 0.79, 0.7045, 0.3714], ["O", 0.287, 0.0514, 0.539], ["O", 0.1942, 0.1922, 0.3199], ["O", 0.2903, 0.311, 0.4355], ["O", 0.9461, 0.9726, 0.6471], ["Sr", 0.7839, 0.5134, 0.621], ["Sr", 0.4193, 0.2887, 0.5066], ["Ta", 0.366, 0.8083, 0.6359], ["Sr", 0.7259, 0.913, 0.6066], ["O", 0.6091, 0.2547, 0.6302], ["O", 0.2975, 0.4334, 0.8499], ["O", 0.8822, 0.2414, 0.283], ["Sr", 0.1769, 0.0478, 0.4049], ["O", 0.5871, 0.738, 0.5365], ["O", 0.3727, 0.9206, 0.8666], ["Sr", 0.5058, 0.3819, 0.8594], ["Sr", 0.8651, 0.0565, 0.3454], ["O", 0.6692, 0.374, 0.9213], ["O", 0.6772, 0.6971, 0.7855], ["O", 0.9102, 0.4361, 0.7096], ["Sr", 0.8276, 0.4203, 0.3219], ["Ta", 0.2322, 0.4394, 0.4162], ["Sr", 0.8232, 0.5886, 0.7569], ["Sr", 0.8298, 0.2206, 0.7663], ["Sr", 0.7864, 0.5146, 0.4761], ["O", 0.3218, 0.9889, 0.242], ["Ta", 0.6046, 0.1435, 0.4327], ["Sr", 0.1124, 0.5394, 0.5358], ["O", 0.0775, 0.4391, 0.622], ["O", 0.2677, 0.9174, 0.6593], ["O", 0.282, 0.9339, 0.3421], ["Sr", 0.1363, 0.9654, 0.832], ["Ta", 0.9176, 0.1196, 0.4884], ["O", 0.3402, 0.4176, 0.5636], ["O", 0.8953, 0.6091, 0.3904], ["O", 0.3523, 0.5216, 0.3595], ["O", 0.9652, 0.8718, 0.3533], ["H", 0.8469, 0.9772, 0.2234], ["H", 0.8277, 0.1954, 0.2521], ["H", 0.3755, 0.045, 0.2124], ["H", 0.364, 0.5307, 0.2046], ["H", 0.2209, 0.3807, 0.8741], ["H", 0.3743, 0.0063, 0.8806], ["H", 0.3223, 0.1384, 0.9208], ["H", 0.7527, 0.1155, 0.8714]]}, "structure_after_r2scan": {"lattice_angstrom": [[11.0, 0.0, 0.0], [-5.5, 9.526, 0.0], [0.0, 0.0, 25.305]], "sites_fractional": [["Mo", 0.1752, 0.7066, 0.0647], ["S", 0.8419, 0.3729, 0.0042], ["S", 0.842, 0.3726, 0.1272], ["Mo", 0.3421, 0.0403, 0.0656], ["S", 0.0078, 0.7067, 0.0035], ["S", 0.0095, 0.7068, 0.1275], ["Mo", 0.1753, 0.2068, 0.0653], ["S", 0.8419, 0.8731, 0.0039], ["S", 0.8433, 0.8746, 0.1276], ["Mo", 0.343, 0.5408, 0.0654], ["S", 0.0088, 0.2063, 0.0034], ["S", 0.0091, 0.2069, 0.1274], ["Mo", 0.5097, 0.8738, 0.0649], ["S", 0.1759, 0.5398, 0.0033], ["S", 0.175, 0.5396, 0.1265], ["Mo", 0.5097, 0.3737, 0.0658], ["S", 0.1749, 0.0395, 0.0037], ["S", 0.175, 0.0406, 0.1272], ["Mo", 0.6762, 0.7078, 0.0665], ["S", 0.3434, 0.3739, 0.0037], ["S", 0.3423, 0.3735, 0.1269], ["Mo", 0.8425, 0.0404, 0.0655], ["S", 0.5103, 0.707, 0.0036], ["S", 0.509, 0.7082, 0.1273], ["Mo", 0.675, 0.206, 0.0655], ["S", 0.3423, 0.874, 0.0032], ["S", 0.3432, 0.8732, 0.126], ["Mo", 0.842, 0.5401, 0.0657], ["S", 0.5084, 0.2066, 0.004], ["S", 0.509, 0.2064, 0.1275], ["Mo", 0.0086, 0.8732, 0.0657], ["S", 0.6758, 0.5426, 0.005], ["S", 0.6759, 0.5402, 0.128], ["Mo", 0.0086, 0.3727, 0.0652], ["S", 0.6761, 0.0404, 0.0033], ["S", 0.6755, 0.0397, 0.1272], ["O", 0.2673, 0.5869, 0.4558], ["Sr", 0.2452, 0.7155, 0.2372], ["O", 0.57, 0.0256, 0.3683], ["O", 0.5307, 0.2018, 0.2978], ["O", 0.9542, 0.6065, 0.5504], ["Ta", 0.5273, 0.5732, 0.5826], ["Sr", 0.1894, 0.5895, 0.8349], ["O", 0.6916, 0.3059, 0.4076], ["O", 0.6788, 0.7994, 0.366], ["Ta", 0.0128, 0.0498, 0.7141], ["Sr", 0.5856, 0.7293, 0.2798], ["O", 0.3083, 0.9594, 0.7678], ["O", 0.3424, 0.1804, 0.8769], ["O", 0.0777, 0.3143, 0.5002], ["Ta", 0.3233, 0.9331, 0.5023], ["O", 0.1682, 0.8375, 0.4614], ["O", 0.9916, 0.7176, 0.6726], ["O", 0.5282, 0.875, 0.6774], ["O", 0.7568, 0.1009, 0.4588], ["Ta", 0.1474, 0.8093, 0.7174], ["O", 0.8359, 0.9269, 0.259], ["O", 0.5879, 0.1062, 0.7632], ["Sr", 0.4395, 0.3442, 0.3488], ["O", 0.8241, 0.9693, 0.7529], ["O", 0.1007, 0.153, 0.7894], ["O", 0.9989, 0.2176, 0.6984], ["O", 0.6266, 0.4885, 0.5558], ["O", 0.0442, 0.3523, 0.3868], ["Sr", 0.4873, 0.6552, 0.7173], ["O", 0.4245, 0.365, 0.7587], ["Sr", 0.1376, 0.6787, 0.383], ["O", 0.4047, 0.7656, 0.788], ["Ta", 0.807, 0.3911, 0.881], ["O", 0.2672, 0.4412, 0.694], ["Sr", 0.5381, 0.7413, 0.4465], ["O", 0.3864, 0.6582, 0.6096], ["O", 0.6414, 0.9496, 0.8404], ["Sr", 0.1342, 0.3743, 0.2953], ["O", 0.9827, 0.072, 0.4348], ["O", 0.4831, 0.9312, 0.4747], ["O", 0.9876, 0.5299, 0.8921], ["O", 0.6726, 0.613, 0.4356], ["Sr", 0.0596, 0.8535, 0.5807], ["O", 0.1111, 0.4157, 0.7688], ["O", 0.0417, 0.9004, 0.746], ["O", 0.68, 0.5676, 0.3168], ["O", 0.8222, 0.163, 0.5712], ["O", 0.2676, 0.8045, 0.5619], ["Sr", 0.4402, 0.164, 0.7029], ["Sr", 0.0841, 0.9675, 0.2774], ["Ta", 0.7478, 0.869, 0.816], ["O", 0.4829, 0.8836, 0.2707], ["Ta", 0.0911, 0.4659, 0.6916], ["O", 0.0775, 0.5713, 0.296], ["Sr", 0.1245, 0.2415, 0.6048], ["Ta", 0.6536, 0.1598, 0.575], ["O", 0.7537, 0.4146, 0.8143], ["O", 0.4154, 0.111, 0.4405], ["Ta", 0.4633, 0.9519, 0.8024], ["O", 0.8035, 0.2144, 0.874], ["O", 0.0845, 0.69, 0.7769], ["O", 0.2181, 0.6722, 0.6863], ["O", 0.2125, 0.1726, 0.6992], ["Ta", 0.4473, 0.01, 0.3085], ["Ta", 0.2362, 0.3242, 0.756], ["O", 0.5258, 0.9706, 0.585], ["O", 0.8896, 0.8958, 0.8591], ["O", 0.9472, 0.0174, 0.5432], ["O", 0.3441, 0.5557, 0.2389], ["O", 0.6279, 0.2315, 0.5119], ["O", 0.6294, 0.6352, 0.6474], ["Ta", 0.7804, 0.69, 0.373], ["O", 0.2906, 0.0596, 0.5419], ["O", 0.1902, 0.1821, 0.3206], ["O", 0.2946, 0.2992, 0.4349], ["O", 0.9637, 0.9685, 0.6483], ["Sr", 0.8095, 0.5107, 0.6222], ["Sr", 0.4279, 0.2914, 0.5075], ["Ta", 0.3794, 0.8157, 0.6315], ["Sr", 0.7387, 0.9116, 0.6065], ["O", 0.6368, 0.2545, 0.6319], ["O", 0.2943, 0.4176, 0.8359], ["O", 0.8715, 0.2273, 0.2865], ["Sr", 0.1683, 0.0375, 0.4054], ["O", 0.6013, 0.7305, 0.5397], ["O", 0.4016, 0.9805, 0.8702], ["Sr", 0.5225, 0.4221, 0.8465], ["Sr", 0.8505, 0.0458, 0.3538], ["O", 0.673, 0.4063, 0.9179], ["O", 0.6565, 0.6792, 0.7963], ["O", 0.9122, 0.4385, 0.7085], ["Sr", 0.8177, 0.4103, 0.3231], ["Ta", 0.213, 0.4137, 0.4217], ["Sr", 0.8396, 0.6077, 0.7546], ["Sr", 0.8387, 0.2258, 0.766], ["Sr", 0.7914, 0.506, 0.4777], ["O", 0.3021, 0.9745, 0.24], ["Ta", 0.5976, 0.1255, 0.4336], ["Sr", 0.146, 0.553, 0.5415], ["O", 0.0623, 0.4206, 0.6215], ["O", 0.2854, 0.9238, 0.6614], ["O", 0.2721, 0.919, 0.3413], ["Sr", 0.1376, 0.9779, 0.8357], ["Ta", 0.9285, 0.1303, 0.4922], ["O", 0.3509, 0.4111, 0.5691], ["O", 0.8931, 0.602, 0.3907], ["O", 0.3314, 0.4997, 0.3633], ["O", 0.951, 0.8635, 0.3562], ["H", 0.8325, 0.9892, 0.233], ["H", 0.8089, 0.1778, 0.2577], ["H", 0.3565, 0.0428, 0.2134], ["H", 0.3541, 0.5077, 0.2089], ["H", 0.235, 0.34, 0.859], ["H", 0.3942, 0.0681, 0.8749], ["H", 0.3431, 0.183, 0.9148], ["H", 0.7327, 0.1137, 0.8721]]}, "definitions": "The barrier for holes is the channel's valence edge less the insulator's, and that for electrons is the insulator's conduction edge less the channel's. By our own rule, the glass's valence edge passes over one filled level for every 20 anions, which in oxides usually puts it 0.2 to 0.7 eV under the highest, and with nitrogen can put it further. Its conduction edge passes over up to as many empty levels that are spread over fewer than ten atoms.", "run_times": ["r²SCAN and HSE06 on the channel in our DFT code, 2 runs (3 to 12 atoms): 8 to 30 s each on 16 vCPUs (AMD EPYC, Intel Xeon).", "melt, quench and vibrations of the glass with PET-MAD, 6 runs (104 atoms): 2,223 to 2,954 s each on 4 vCPUs (AMD EPYC).", "r²SCAN relaxation of the glass in our DFT code, 6 runs (104 atoms): 167 to 684 s each on 16 vCPUs (AMD EPYC).", "levels of the glass in our DFT code, once with HSE06 and twice with dielectric-dependent PBE0, 6 runs (104 atoms): 292 to 450 s each on 16 vCPUs (AMD EPYC).", "melt and quench of the film with PET-MAD, 16 runs (116 atoms): 788 to 2,060 s each on 4 vCPUs (AMD EPYC, Intel Xeon).", "relaxation of the sheet on the film with PET-MAD and D3, 16 runs (152 atoms): 304 to 1,054 s each on 4 vCPUs (AMD EPYC, Intel Xeon).", "r²SCAN+rVV10 relaxation of the stack in our DFT code, 16 runs (152 atoms): 74 to 151 s each on 16 vCPUs (AMD EPYC, Intel Xeon)."]}